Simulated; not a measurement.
{"formula": "BaGeSi3O9", "space_group": "P-6c2", "property": "point defect", "of": {"defect": "F on O's site", "site": ["O", "12l", 0.1013, 0.4281, 0.1097]}, "method": {"name": "HSE06 supercell at one k-point, with the atoms held where r²SCAN left them after a search in PBEsol, and corrected for its size", "program": "VASP 6.6.1, with our DFT code for the band gap and the permittivities, and pydefect 0.10.1 for the correction", "known_error": "Twenty donors' levels were 0.13 eV from measured ones on average, but the eight deeper than 0.1 eV were 0.3 off and the worst 1.2."}, "notes": ["Only the nearest neighbours are listed, so longer bonds may be left out.", "The remaining notes are on the crystal's structure and ground state.", "The gap in r²SCAN is typically 20 to 30% too narrow, by our tests."], "caution": "Some of these results are doubtful; see the notes after them.", "structure": {"cell": {"a": 6.599, "c": 9.572}, "sites": [["Ba", "2a", 0, 0, 0], ["Ge", "2c", "1/3", "2/3", 0], ["Si", "6k", 0.4529, 0.039, 0.25], ["O", "6k", 0.4075, 0.2635, 0.25], ["O", "12l", 0.1013, 0.4281, 0.1097]], "relaxed_in": "r²SCAN", "starting_structure": "a calculated one from the Materials Cloud three-dimensional crystals database, as copied in the data set Massive Atomic Diversity"}, "values": {"host_band_gap_eV": 6.0, "stable_charges": [1, -1], "transition_levels": [{"charges": "+1/-1", "above_valence_band_eV": 4.79, "below_conduction_band_eV": 1.21}]}, "ground_state": {"method": "r²SCAN", "program": "our DFT code", "energy_above_hull_meV_per_atom": 0, "magnetic_order": "none"}, "notes_on_the_results": {"notes": ["Charges from +1 to −1 were calculated, in a supercell of 84 atoms whose images lie 9.6 Å apart. There, at one mean-value k-point, away from Γ, VASP relaxed 13 defect structures with PBEsol, and then, with r²SCAN, the best at each charge that the defect held. A relaxation stops, often at its first step in the second functional, once it is predicted to gain under 4 meV more in the first or 8 meV in the second, and that gain is counted. One that runs out of steps may have up to 50 meV left. The size correction (after Kumagai and Oba) uses a static permittivity of 7.6 to 8.5 by axis. Of two sites it is on the one that is lowest at a charge of +1, by 1.10 eV in PBEsol. Its other charges were started only there, and on another site its levels may differ.", "VASP then ran HSE06 on three of the defect's structures and on the perfect cell, with the atoms held. Those are the states that were stable in r²SCAN or might become so, and the hybrid hasn't tested any other charge. The valence-band top is the perfect cell's highest level, moved by r²SCAN's step from its k-point to the true top, and the gap of 6.0 eV is HSE06's by our DFT code.", "As the Fermi level rises through the gap, the defect's charge goes from +1 to −1. (+1/−1) lies 4.79 eV above the valence-band top and 1.21 eV below the conduction-band bottom. It takes more than one electron at once (negative U), and there the charge 0 lies 0.31 eV higher.", "Counting from the valence-band top, the study from r²SCAN's energies, in the same gap, has (+1/−1) at 4.74 eV.", "At a charge of +1, it has 1 Si at 1.64 Å, where O had 1 Si at 1.61 Å and 1 Ge at 1.87 Å (of which 1 Ge is now 2.34 Å away), and lies 0.3 Å off the site. At a charge of −1, it has 1 Si at 1.84 Å and 1 Ba at 2.49 Å, where O had 1 Si at 1.61 Å and 1 Ge at 1.87 Å (of which 1 Ge is now 3.04 Å away), and lies 1.6 Å off the site.", "HSE06 often makes so wide a gap too narrow, by a few tenths of an eV or, in the widest, by over 2 eV, so levels may lie further from one edge or both than is given, and one just inside the true gap may be missed."]}, "run_times": {"this_property": ["Our DFT code, r²SCAN single point (28 atoms, 48 k-points): 13 s on 4 vCPUs (AMD EPYC).", "Our DFT code, HSE06 single point with band energies (28 atoms, 18 k-points, bands at 1 k-point): 77 s on 16 vCPUs (AMD EPYC).", "Our DFT code, r²SCAN single point with band energies (28 atoms, 75 k-points, bands at 4 k-points): 19 s on 4 vCPUs (AMD EPYC).", "Our DFT code, r²SCAN DFPT Γ-point phonons, permittivity and Born charges with their ground state (28 atoms, 48 k-points, further k-points of its own for the field's response): 85 s on 16 vCPUs (AMD EPYC).", "pydefect, finite-size charge corrections, 14 runs: 2 to 3 s each on 4 vCPUs, summing to 31 s.", "Its runs, timed or not, include those on the perfect crystal, and the semilocal search for the defect's structures."]}}